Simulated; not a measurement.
{"formula": "MgZr2Nb", "space_group": "C2/m", "property": "electric field gradients and quadrupole couplings", "method": {"name": "r²SCAN", "program": "dft", "known_error": "In our tests on 74 crystals, 83 quadrupole couplings of various elements lay typically 10% from the measured ones, and within 25% four times in five, though small ones can be far off."}, "notes": ["The gradients are for atoms at rest. Vzz is the tensor's principal value of largest size. A coupling is the size of eQVzz/h, for the isotope's tabulated quadrupole moment Q (Stone, IAEA, INDC(NDS)-0833, 2021)."], "caution": "Some of these results are doubtful; see the notes after them.", "values": {"sites": {"Mg": {"Vzz_1e21_V_per_m2": -1.51, "asymmetry": 0.35, "isotope": "25Mg", "quadrupole_coupling_size_MHz": 7.27, "highest_NQR_line_MHz": 2.13}, "Zr": {"Vzz_1e21_V_per_m2": 4.91, "asymmetry": 0.5, "isotope": "91Zr", "quadrupole_coupling_size_MHz": 20.9, "highest_NQR_line_MHz": 5.99}, "Nb": {"Vzz_1e21_V_per_m2": -5.5, "asymmetry": 0.9, "Vzz_axis": "at 74° to its shortest bond (to Zr)", "isotope": "93Nb", "quadrupole_coupling_size_MHz": 42.5, "highest_NQR_line_MHz": 6.6}}}, "structure": {"cell": {"a": 4.761, "b": 3.744, "c": 9.792, "beta": 94.85}, "sites": [["Mg", "2a", 0, 0, 0], ["Zr", "4i", 0.4671, 0, 0.7282], ["Nb", "2c", 0, 0, 0.5]], "relaxed_in": "r²SCAN", "starting_structure": "a calculated one from the Alexandria database"}, "ground_state": {"method": "r²SCAN", "program": "dft", "energy_above_hull_meV_per_atom": 77, "magnetic_order": "none"}, "notes_on_the_results": {"notes": ["By Löwdin's projections, Nb's d orbitals hold 4.37 electrons, and dxy + dx²−y² − (dxz + dyz)/2 − dz² is +0.07, with z along the axis of Vzz. These counts move charge from anions to cations, so they compare only between sites with like neighbours, and to about 0.03 electron. A positive imbalance makes Vzz more positive, but uneven p orbitals, which aren't counted, often outweigh it.", "At Mg and Zr, a coarser mesh of k-points may change the gradient by up to a quarter, or by 0.04 × 10²¹ V/m² where it is small.", "Where the asymmetry is near 1, Vzz's sign and axis say little."]}, "run_times": {"this_property": ["r²SCAN single point with electric field gradients, 2 runs (4 atoms): 17 s (4,840 k-points) and 47 s (12,600 k-points) on 16 vCPUs (AMD EPYC).", "r²SCAN single point (4 atoms, 2,592 k-points): 9 s on 16 vCPUs (AMD EPYC).", "Together these used 19 vCPU-minutes."]}}